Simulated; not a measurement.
{"formula": "Sn2TeSe3", "space_group": "Pm", "property": "electric field gradients and quadrupole couplings", "method": {"name": "r²SCAN+rVV10", "program": "dft", "known_error": "In our tests on 74 crystals, 83 quadrupole couplings of various elements lay typically 10% from the measured ones, and within 25% four times in five, though small ones can be far off."}, "notes": ["The gradients are for atoms at rest. Vzz is the tensor's principal value of largest size. A site's number counts its element's sites in the structure's order.", "Spin–orbit coupling is left out, which can move the gradients at and beside Sn and Te. In our tests it moved some heavy elements' by next to nothing, and Bi's in Bi₂Se₃ by over half."], "caution": "The crystal's structure or ground state is in some doubt; see the notes after the results.", "structure": {"cell": {"a": 6.366, "b": 3.909, "c": 6.744, "beta": 90.17}, "sites": [["Sn", "1a", 0, 0, 0], ["Sn", "1b", 0.0086, 0.5, 0.5063], ["Te", "1a", 0.7233, 0, 0.3393], ["Se", "1a", 0.2522, 0, 0.6741], ["Se", "1b", 0.2475, 0.5, 0.1677], ["Se", "1b", 0.7596, 0.5, 0.832]], "relaxed_in": "r²SCAN+rVV10", "starting_structure": "a calculated one from the Open Quantum Materials Database"}, "values": {"sites": {"Sn1": {"Vzz_1e21_V_per_m2": -2.45, "asymmetry": 0.34}, "Sn2": {"Vzz_1e21_V_per_m2": 1.41, "asymmetry": 0.1}, "Te": {"Vzz_1e21_V_per_m2": 5.34, "asymmetry": 0.37}, "Se1": {"Vzz_1e21_V_per_m2": -9.1, "asymmetry": 0.06, "Vzz_axis": "along a"}, "Se2": {"Vzz_1e21_V_per_m2": -8.18, "asymmetry": 0.18, "Vzz_axis": "along a"}, "Se3": {"Vzz_1e21_V_per_m2": -7.49, "asymmetry": 0.4, "Vzz_axis": "at 58° to its shortest bond (to Sn)"}}}, "ground_state": {"method": "r²SCAN+rVV10", "program": "dft", "energy_above_hull_meV_per_atom": 31, "magnetic_order": "none"}, "notes_on_the_results": {"notes": ["By Löwdin's projections, Se1's p orbital along the axis of Vzz holds 1.57 electrons, and the two across it 1.43 each on average; Se2's p orbital along the axis of Vzz holds 1.57 electrons, and the two across it 1.44 each on average; Se3's p orbital along the axis of Vzz holds 1.58 electrons, and the two across it 1.44 each on average. These counts move charge from anions to cations, so they compare only between sites with like neighbours, and to about 0.03 electron. In our tests an imbalance of under 0.2 electron followed the gradient poorly.", "The remaining notes are on the crystal's structure and ground state.", "In r²SCAN+rVV10, a gap as narrow as this crystal's is often half the real one, or less."]}, "run_times": {"this_property": ["r²SCAN+rVV10 single point with electric field gradients (6 atoms, 216 k-points): 29 s on 4 vCPUs (AMD EPYC).", "r²SCAN+rVV10 single point (6 atoms, 216 k-points): 29 s on 4 vCPUs (AMD EPYC).", "Together these used 3.9 vCPU-minutes."]}}